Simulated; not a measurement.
{"material": "amorphous Ta₇₃Hf₁₉La₈ oxide", "nominal_atomic_percent": {"Hf": 5.71, "La": 2.41, "O": 69.92, "Ta": 21.95}, "how_its_cells_were_made": "The learned potential PET-MAD-S 1.6 cooled 6 melts of about 99 atoms (starting temperature 4100 to 4400 K) at 90 to 97 K/ps, with its pressure corrected to DFT's, to 45% of their starting temperature, and then to 300 K in a few ps. VASP, in r²SCAN+rVV10 without spin, then relaxed each glass's atoms and volume at 0 K. Springs kept the hot anions from pairing. So fast a quench leaves more disorder than a real glass has, and the composition may really crystallise or unmix.", "cell": "Number 6 of 6. One cell's values scatter about the glass's.", "atoms_in_the_cell": {"Hf": 6, "La": 2, "O": 70, "Ta": 22}, "structure": {"method": "A learned potential's quench, last relaxed in r²SCAN+rVV10 by our DFT code.", "cubic_cell_side_angstrom": 11.115, "positions_angstrom": {"Hf": [[6.9, 1.05, 8.97], [9.08, 9.69, 0.02], [3.33, 0.67, 10.52], [5.57, 5.44, 2.78], [9.87, 7.97, 8.11], [9.82, 0.51, 8.23]], "La": [[2.99, 5.42, 0.17], [5.68, 9.03, 6.48]], "O": [[0.96, 7.65, 8.26], [3.02, 1.49, 3.18], [7.47, 4.6, 9.25], [2.2, 10.46, 9.42], [6.5, 0.97, 2.03], [2.4, 2.53, 10.2], [8.82, 5.13, 0.28], [6.22, 2.44, 7.55], [8.04, 0.35, 7.15], [1.12, 10.67, 6.6], [2.57, 4.08, 2.11], [11.04, 9.64, 0.32], [4.75, 1.04, 8.96], [7.04, 0.28, 4.5], [4.64, 2.98, 5.63], [1.08, 6.98, 0.76], [0.49, 10.24, 2.88], [9.61, 10.35, 4.93], [8.57, 0.01, 9.84], [0.15, 5.38, 5.6], [2.64, 1.75, 7.25], [4.22, 7.6, 10.91], [5.34, 4.57, 0.95], [9.28, 2.32, 0.57], [9.03, 6.56, 4.61], [10.74, 8.44, 6.09], [2.34, 8.98, 1.86], [4.88, 0.1, 6.2], [7.08, 8.92, 0.3], [4.54, 9.99, 11.03], [7.91, 2.8, 5.62], [5.28, 9.59, 2.54], [8.98, 7.98, 9.91], [6.62, 4.96, 4.42], [10.69, 8.13, 3.6], [10.59, 9.82, 8.52], [1.0, 0.67, 4.59], [10.26, 1.49, 6.33], [0.81, 3.66, 7.25], [6.63, 6.78, 10.37], [5.52, 7.59, 8.41], [6.18, 5.28, 7.0], [9.54, 7.82, 1.32], [8.24, 8.28, 6.81], [4.45, 4.9, 9.41], [4.47, 1.8, 0.59], [4.16, 6.92, 2.31], [6.92, 2.38, 10.63], [3.86, 5.2, 4.23], [10.6, 3.73, 10.02], [2.06, 8.74, 4.76], [0.24, 2.23, 2.16], [7.61, 3.49, 2.18], [2.45, 6.35, 6.4], [8.75, 2.25, 8.77], [4.67, 7.7, 4.94], [1.5, 6.46, 3.51], [7.06, 6.58, 2.05], [5.1, 3.25, 3.03], [6.29, 10.09, 8.89], [7.38, 8.92, 4.18], [9.27, 1.7, 3.65], [0.43, 1.48, 8.49], [3.37, 9.06, 7.37], [2.04, 0.37, 0.87], [8.57, 10.33, 1.89], [1.78, 3.06, 4.95], [1.67, 5.06, 9.09], [10.25, 4.65, 2.86], [10.21, 6.01, 7.9]], "Ta": [[1.74, 9.44, 7.99], [1.06, 1.83, 6.19], [5.74, 8.7, 10.05], [8.57, 1.02, 5.32], [6.36, 3.84, 5.83], [6.96, 10.47, 2.81], [3.02, 6.92, 4.72], [4.51, 1.59, 7.09], [3.24, 3.36, 3.63], [8.93, 8.38, 5.04], [0.39, 8.41, 1.64], [1.37, 0.85, 2.51], [5.95, 5.69, 8.86], [5.92, 2.68, 1.27], [8.12, 6.81, 0.55], [1.01, 3.17, 9.17], [4.06, 8.63, 1.45], [9.42, 2.99, 2.31], [10.81, 6.05, 3.99], [0.53, 9.79, 4.83], [0.89, 5.73, 7.43], [8.66, 3.47, 10.23]]}}, "density": {"method": "The volume that VASP's r²SCAN+rVV10 gave after the learned potential's quench.", "known_error": "It was 4% from the measured density (root mean square) in 45 oxide glasses and dense films.", "g_per_cm3": 7.8}, "thermal_conductivity": {"method": "Calculated by the harmonic theory of Allen and Feldman, in r²SCAN+rVV10 without spin, by our plane-wave PAW DFT code. That relaxed the cell's atoms again at its volume, to 0.003 eV/Å, and found its force constants by perturbation theory, at 500 eV and Γ. They were interpolated to 4×4×4 wavevectors, with the long-ranged forces of the Born charges. A mode's diffusivity sums its couplings to the others by the heat flux, and we gave that sum's delta function a Gaussian's standard deviation of 1.1 meV, which is four spacings of the lower half of the modes. The modes have Bose–Einstein statistics, and the structure is frozen at every temperature. Anharmonicity, the long free paths of sound waves, any electrons' heat and a film's interfaces are left out.", "known_error": "It usually reads low, and it failed its check on films. For about 55 bulk oxide glasses at room temperature, it gave a median 0.8 of the measured value, and 0.65 to 1.1 for eight in ten. About a quarter of those were measured as diffusivities, which we multiplied by our own heat capacities. For 19 oxide and nitride films the median was 0.8 too, but that range was 0.5 to 1.6, and it predicted the changes between one laboratory's films no better than assuming none. In–Zn and In–Ga–Zn oxides read 0.45 to 0.75, and no oxide of Hf or Zr could be checked. Other temperatures are nearly unchecked, and the cold values can be much lower still, as Si₃N₄'s was at 100 K.", "at_300_k_w_per_m_k": 0.655, "along_x_y_and_z_at_300_k_w_per_m_k": [0.654, 0.671, 0.641], "by_temperature_w_per_m_k": {"100 K": 0.361, "150 K": 0.472, "200 K": 0.552, "250 K": 0.611, "300 K": 0.655, "400 K": 0.714, "500 K": 0.748, "600 K": 0.77}}, "dielectric_response": {"method": "Perturbation theory in r²SCAN+rVV10 by our DFT code, on a shifted 2×2×2 mesh, with the ions' part from the harmonic modes at Γ. One soft mode can dominate that part in a cell.", "known_error": "These weren't themselves checked against measurements. In 356 oxide cells both constants were a median 2% above those of a method in VASP, whose static constant erred by about 25% against measured oxides. That one was 1.6 to 1.8 times too high for five of nine films with much La or Zr, and only 0.4 to 0.6 of the four highest measured constants, those of Nb₂O₅, SrTa₂O₆, LaLuO₃ and a bismuth borate.", "electronic_dielectric_constant": 4.24, "static_dielectric_constant": 18.7, "mean_born_charges_e": {"Hf": 5.33, "La": 4.74, "O": -2.44, "Ta": 5.88}}, "run_times": ["r²SCAN+rVV10 relaxation, perturbation theory with a field and Allen–Feldman sums in our DFT code (100 atoms): 733 s on 16 vCPUs (AMD EPYC)."]}